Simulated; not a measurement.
{"title": "C in place of Si, by its depth in Si(001)-2×1", "sort": "surface segregation", "process": "epitaxy on Si from the vapour, or its doping, pretreatment or contamination", "equation": "C (deep) + Si (shallow) → C (shallow) + Si (deep)", "surface": "Si(001)-2×1: rows of dimers, eight to a cell. It is clean.", "series": [{"series": "surface segregation, as the dopant changes (crystal: Si; face: (001)-2×1; cover: none)", "what_changes": "the dopant", "here": "C"}, {"series": "surface segregation, as the crystal changes (dopant: C; face: (001)-2×1; cover: none)", "what_changes": "the crystal", "here": "Si"}, {"series": "surface segregation, as the face changes (dopant: C; crystal: Si; cover: none)", "what_changes": "the face", "here": "(001)-2×1"}, {"series": "surface segregation, as the cover changes (dopant: C; crystal: Si; face: (001)-2×1)", "what_changes": "the cover", "here": "none"}, {"series": "surface segregation, as the strain changes (dopant: C; crystal: Si; face: (001)-2×1; cover: none)", "what_changes": "the strain", "here": "none"}, {"series": "surface segregation, as the top layers change (dopant: C; crystal: Si; face: (001)-2×1; cover: none)", "what_changes": "the top layers", "here": "the crystal's own"}], "method": {"slab": "The slab has 14 atomic layers, and was built at the bulk's r²SCAN+rVV10 lattice constants. Its lowest two layers are held, as is the underside's ending of H. The top's reconstruction and cover were chosen, and weren't tested against others. The dopant was relaxed from the lattice's sites. No other form, such as an interstitial, was searched for. For this record DFT relaxed all but the 64 held atoms of the slab's 256 (Si₂₂₃CH₃₂), in a periodic cell of 15.37 by 15.37 Å at 90° (2.36 nm²) that is 32.5 Å high.", "dft": "Plane-wave PAW DFT in our DFT code, with a cutoff of 510 eV (around which the plane waves fade out), the single k-point (0.25, 0.25), Gaussian smearing of 0.02 eV and a dipole correction. Structures were converged on r²SCAN+rVV10's own forces, to 0.03 eV/Å unless a doubt says otherwise, by our optimiser, in which a learned potential only chooses the next point. Each energy is then a single point with a search for lower electronic states, magnetic ones included. The values in HSE06-D3(BJ), rev-vdW-DF2 and RPBE are such single points on r²SCAN+rVV10's structures, and not those methods' own minima or saddles. RPBE has no dispersion term, so can put a state that dispersion binds, as it does a large adsorbed molecule, far too high.", "search": "Each slab was relaxed by DFT from the built lattice, with no search for rebuilt forms, so a lower form may exist."}, "known_errors": ["This sort of step missed our check against measurements. Against 6 measured segregation enthalpies on Si(001) and Ge(001), r²SCAN+rVV10 was off by 0.29 eV on average (53% of their mean size), and too low in 4. On the same structures the error was 0.30 eV (53%) in HSE06-D3(BJ), 0.26 eV (47%) in rev-vdW-DF2, 0.28 eV (51%) in RPBE. Of 9 differences over 0.3 eV between those cases, r²SCAN+rVV10 had the right sign in 8, and was off by 0.39 eV (72%) on average. The references are all one laboratory's, from growth that may not have reached equilibrium, and no compound was checked.", "On our structures, mostly of non-metals, VASP's single points repeated 133 of r²SCAN+rVV10's barriers to 0.008 eV on average (1% of their mean size), and 159 reaction energies to 0.012 eV (1%). A finer k-mesh moved such values by under 0.01 eV on average (under 1%), and by 0.17 eV at most.", "Segregation energies can depend more on the k-mesh than that average, where the dopant gives a carrier. A dopant can also give its carrier to the surface's own states, and its energy then needn't have levelled off by the deep reference's layer.", "Energies are electronic ones, extrapolated to no smearing, with no zero-point, thermal or entropy terms and no spin–orbit coupling. They hold for this slab and coverage, and the slab's size wasn't varied for this case."], "values": [{"quantity": "segregation energy to the top atomic layer", "definition": "The neutral slab's energy with the C atom there, less that with it in the ninth atomic layer, so it's negative where the shallower site is favoured. There is one C atom to 236 Å² of the face, so neither state is the dilute bulk's.", "eV": {"r²SCAN+rVV10": -0.85, "HSE06-D3(BJ)": -0.78, "rev-vdW-DF2": -0.69, "RPBE": -0.74}, "agreement": "The slab's 3 methods with dispersion agree on the sign, and span 0.16 eV, or 19% of r²SCAN+rVV10's value. RPBE, without dispersion, has the same sign as r²SCAN+rVV10."}, {"quantity": "segregation energy to the second atomic layer", "definition": "As for the value before, at this site.", "eV": {"r²SCAN+rVV10": -0.29, "HSE06-D3(BJ)": -0.18, "rev-vdW-DF2": -0.23, "RPBE": -0.26}, "agreement": "The slab's 3 methods with dispersion agree on the sign, and span 0.11 eV, or 38% of r²SCAN+rVV10's value. RPBE, without dispersion, has the same sign as r²SCAN+rVV10."}, {"quantity": "segregation energy to the third atomic layer (between the dimer rows)", "definition": "As for the value before, at this site.", "eV": {"r²SCAN+rVV10": 0.44, "HSE06-D3(BJ)": 0.44, "rev-vdW-DF2": 0.37, "RPBE": 0.36}, "agreement": "The slab's 3 methods with dispersion agree on the sign, and span 0.07 eV, or 16% of r²SCAN+rVV10's value. RPBE, without dispersion, has the same sign as r²SCAN+rVV10."}, {"quantity": "segregation energy to the third atomic layer (under a dimer row)", "definition": "As for the value before, at this site.", "eV": {"r²SCAN+rVV10": -0.7, "HSE06-D3(BJ)": -0.61, "rev-vdW-DF2": -0.64, "RPBE": -0.67}, "agreement": "The slab's 3 methods with dispersion agree on the sign, and span 0.09 eV, or 13% of r²SCAN+rVV10's value. RPBE, without dispersion, has the same sign as r²SCAN+rVV10."}, {"quantity": "segregation energy to the fourth atomic layer (between the dimer rows)", "definition": "As for the value before, at this site.", "eV": {"r²SCAN+rVV10": 0.32, "HSE06-D3(BJ)": 0.33, "rev-vdW-DF2": 0.27, "RPBE": 0.26}, "agreement": "The slab's 3 methods with dispersion agree on the sign, and span 0.06 eV, or 19% of r²SCAN+rVV10's value. RPBE, without dispersion, has the same sign as r²SCAN+rVV10."}, {"quantity": "segregation energy to the fourth atomic layer (under a dimer row)", "definition": "As for the value before, at this site.", "eV": {"r²SCAN+rVV10": -0.66, "HSE06-D3(BJ)": -0.68, "rev-vdW-DF2": -0.6, "RPBE": -0.6}, "agreement": "The slab's 3 methods with dispersion agree on the sign, and span 0.08 eV, or 12% of r²SCAN+rVV10's value. RPBE, without dispersion, has the same sign as r²SCAN+rVV10."}, {"quantity": "segregation energy to the sixth atomic layer", "definition": "As for the value before, at this site.", "eV": {"r²SCAN+rVV10": -0.05, "HSE06-D3(BJ)": -0.05, "rev-vdW-DF2": -0.05, "RPBE": -0.05}, "agreement": "The slab's 3 methods with dispersion agree on the sign, and span 0.00 eV. RPBE, without dispersion, has the same sign as r²SCAN+rVV10."}], "notes": ["HSE06-D3(BJ)'s values are less sure, since the program warned of the state “C in the top atomic layer”, the state “C in the second atomic layer”, the state “C in the third atomic layer (between the dimer rows)”, the state “C in the third atomic layer (under a dimer row)”, the state “C in the fourth atomic layer (between the dimer rows)”, the state “C in the fourth atomic layer (under a dimer row)”, the state “C in the sixth atomic layer” and the state “C in the ninth atomic layer” (dispersion reference change)."], "states": {"about": "All of these are r²SCAN+rVV10's, unless a key names another method. An atom's number is its place in the cell, and a bonded neighbour is any atom within about 1.3 times the sum of the covalent radii, which at a saddle can be a mere contact. Bader's charges are left out where their basins were doubtful, and on a slab with covalent bonds between like atoms, where their signs can mislead. Löwdin's are on another scale, and are too positive by the electrons that their orbitals miss, as their mean shows. A slab's gap and edges are those of the whole thin slab at its k-points, surface states and underside included, so they aren't the material's own. Those points omit Γ, so they can overstate even the slab's gap, and serve only to compare states. The dipole is the whole cell's, and is positive where its positive end is on top.", "each": [{"state": "C in the top atomic layer", "formula": "Si₂₂₃CH₃₂", "forms_relaxed_by_dft": 2, "bonded_neighbours_Å": {"C11": "Si12 1.80, Si23 1.87, Si27 1.87"}, "loewdin_charges_e": {"C11": -0.85, "mean of all atoms": 0.04}, "gap_eV": {"r²SCAN+rVV10": 0.53, "HSE06-D3(BJ)": 0.92}, "band_edges_from_the_vacuum_eV": {"r²SCAN+rVV10": {"highest_filled": -5.25, "lowest_empty": -4.72}, "HSE06-D3(BJ)": {"highest_filled": -5.42, "lowest_empty": -4.5}}, "dipole_e_Å": -0.25, "positions_Å": "C11 8.56 7.69 23.83; Si12 10.36 7.69 23.92; Si23 7.88 6.04 23.27; Si27 7.88 9.33 23.27"}, {"state": "C in the second atomic layer", "formula": "Si₂₂₃CH₃₂", "forms_relaxed_by_dft": 4, "bonded_neighbours_Å": {"C23": "Si7 1.93, Si11 1.93, Si38 2.01, Si39 2.06"}, "loewdin_charges_e": {"C23": -0.82, "mean of all atoms": 0.04}, "gap_eV": {"r²SCAN+rVV10": 0.49, "HSE06-D3(BJ)": 0.82}, "band_edges_from_the_vacuum_eV": {"r²SCAN+rVV10": {"highest_filled": -5.2, "lowest_empty": -4.71}, "HSE06-D3(BJ)": {"highest_filled": -5.33, "lowest_empty": -4.51}}, "dipole_e_Å": -0.32, "positions_Å": "Si7 8.65 4.14 23.65; Si11 8.60 7.45 23.69; C23 7.94 5.79 22.97; Si38 6.13 5.78 22.10; Si39 9.59 5.78 21.74"}, {"state": "C in the third atomic layer (between the dimer rows)", "formula": "Si₂₂₃CH₃₂", "forms_relaxed_by_dft": 2, "bonded_neighbours_Å": {"C38": "Si54 2.02, Si58 2.02, Si22 2.02, Si23 2.02"}, "loewdin_charges_e": {"C38": -0.76, "mean of all atoms": 0.04}, "gap_eV": {"r²SCAN+rVV10": 0.47, "HSE06-D3(BJ)": 0.84}, "band_edges_from_the_vacuum_eV": {"r²SCAN+rVV10": {"highest_filled": -5.26, "lowest_empty": -4.79}, "HSE06-D3(BJ)": {"highest_filled": -5.41, "lowest_empty": -4.58}}, "dipole_e_Å": -0.34, "positions_Å": "Si22 4.04 5.82 22.96; Si23 7.49 5.71 22.96; C38 5.77 5.77 21.90; Si54 5.74 4.09 20.77; Si58 5.79 7.44 20.77"}, {"state": "C in the third atomic layer (under a dimer row)", "formula": "Si₂₂₃CH₃₂", "forms_relaxed_by_dft": 2, "bonded_neighbours_Å": {"C39": "Si59 1.94, Si55 1.94, Si23 1.98, Si24 1.98"}, "loewdin_charges_e": {"C39": -0.83, "mean of all atoms": 0.04}, "gap_eV": {"r²SCAN+rVV10": 0.53, "HSE06-D3(BJ)": 0.9}, "band_edges_from_the_vacuum_eV": {"r²SCAN+rVV10": {"highest_filled": -5.29, "lowest_empty": -4.76}, "HSE06-D3(BJ)": {"highest_filled": -5.45, "lowest_empty": -4.55}}, "dipole_e_Å": -0.33, "positions_Å": "Si23 8.10 5.79 22.84; Si24 11.12 5.74 22.84; C39 9.61 5.77 21.55; Si55 9.62 4.12 20.54; Si59 9.60 7.41 20.54"}, {"state": "C in the fourth atomic layer (between the dimer rows)", "formula": "Si₂₂₃CH₃₂", "forms_relaxed_by_dft": 2, "bonded_neighbours_Å": {"C58": "Si75 2.02, Si42 2.02, Si38 2.02, Si74 2.02"}, "loewdin_charges_e": {"C58": -0.77, "mean of all atoms": 0.04}, "gap_eV": {"r²SCAN+rVV10": 0.51, "HSE06-D3(BJ)": 0.89}, "band_edges_from_the_vacuum_eV": {"r²SCAN+rVV10": {"highest_filled": -5.29, "lowest_empty": -4.78}, "HSE06-D3(BJ)": {"highest_filled": -5.46, "lowest_empty": -4.57}}, "dipole_e_Å": -0.34, "positions_Å": "Si38 5.76 6.05 21.77; Si42 5.76 9.32 21.77; C58 5.78 7.69 20.57; Si74 4.17 7.69 19.34; Si75 7.39 7.69 19.35"}, {"state": "C in the fourth atomic layer (under a dimer row)", "formula": "Si₂₂₃CH₃₂", "forms_relaxed_by_dft": 2, "bonded_neighbours_Å": {"C59": "Si43 1.97, Si39 1.97, Si75 1.98, Si76 1.99"}, "loewdin_charges_e": {"C59": -0.82, "mean of all atoms": 0.04}, "gap_eV": {"r²SCAN+rVV10": 0.48, "HSE06-D3(BJ)": 0.86}, "band_edges_from_the_vacuum_eV": {"r²SCAN+rVV10": {"highest_filled": -5.26, "lowest_empty": -4.78}, "HSE06-D3(BJ)": {"highest_filled": -5.43, "lowest_empty": -4.56}}, "dipole_e_Å": -0.3, "positions_Å": "Si39 9.62 6.07 21.51; Si43 9.62 9.31 21.51; C59 9.61 7.69 20.38; Si75 7.93 7.69 19.33; Si76 11.31 7.69 19.34"}, {"state": "C in the sixth atomic layer", "formula": "Si₂₂₃CH₃₂", "forms_relaxed_by_dft": 2, "bonded_neighbours_Å": {"C87": "Si102 2.00, Si75 2.00, Si71 2.01, Si103 2.02"}, "loewdin_charges_e": {"C87": -0.78, "mean of all atoms": 0.04}, "gap_eV": {"r²SCAN+rVV10": 0.53, "HSE06-D3(BJ)": 0.92}, "band_edges_from_the_vacuum_eV": {"r²SCAN+rVV10": {"highest_filled": -5.29, "lowest_empty": -4.76}, "HSE06-D3(BJ)": {"highest_filled": -5.46, "lowest_empty": -4.54}}, "dipole_e_Å": -0.32, "positions_Å": "Si71 7.63 4.13 18.95; Si75 7.66 7.40 18.95; C87 7.65 5.77 17.79; Si102 6.04 5.76 16.62; Si103 9.33 5.77 16.67"}, {"state": "C in the ninth atomic layer", "formula": "Si₂₂₃CH₃₂", "forms_relaxed_by_dft": 2, "bonded_neighbours_Å": {"C139": "Si122 2.01, Si151 2.01, Si155 2.01, Si123 2.02"}, "loewdin_charges_e": {"C139": -0.77, "mean of all atoms": 0.04}, "gap_eV": {"r²SCAN+rVV10": 0.54, "HSE06-D3(BJ)": 0.93}, "band_edges_from_the_vacuum_eV": {"r²SCAN+rVV10": {"highest_filled": -5.3, "lowest_empty": -4.76}, "HSE06-D3(BJ)": {"highest_filled": -5.47, "lowest_empty": -4.54}}, "dipole_e_Å": -0.31, "positions_Å": "Si122 6.05 7.69 14.86; Si123 9.33 7.69 14.90; C139 7.70 7.69 13.72; Si151 7.70 6.04 12.56; Si155 7.70 9.34 12.56"}]}, "run_times": ["r²SCAN+rVV10 relaxation in our DFT code, with the learned potential PET-MAD choosing the steps, 18 runs (256 atoms): 133 to 431 s each on 16 vCPUs (AMD EPYC, Intel Xeon).", "r²SCAN+rVV10 single point in our DFT code, with a search for lower electronic states, 18 runs (256 atoms): 322 to 524 s each on 16 vCPUs (AMD EPYC).", "rev-vdW-DF2 single point in our DFT code, with a search for lower electronic states, 8 runs (256 atoms): 122 to 224 s each on 16 vCPUs (AMD EPYC, Intel Xeon).", "RPBE single point in our DFT code, with a search for lower electronic states, 8 runs (256 atoms): 103 to 891 s each on 16 vCPUs (AMD EPYC, Intel Xeon).", "HSE06-D3(BJ) single point in our DFT code, with a search for lower electronic states, 7 runs (256 atoms): 33 to 36 s each on one H200.", "HSE06-D3(BJ) single point in our DFT code, with a search for lower electronic states (256 atoms): 38 s on one H100."]}